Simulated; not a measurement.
{"material": "amorphous Zr₄₅Hf₃₆Mg₁₉ oxide", "family": "amorphous high-κ oxides", "design": {"base": "Zr", "second": "Hf", "second_percent": 36, "third": "Mg", "third_percent": 19, "fourth": null, "fourth_percent": 0, "nitrogen": 0}, "nominal_atomic_percent": {"Hf": 12.81, "Mg": 6.76, "O": 64.41, "Zr": 16.01}, "method": "One cell of this glass, which learned potentials quenched from the melt and DFT then relaxed. One cell's values scatter about the glass's. Springs kept the hot anions from pairing. So fast a quench leaves more disorder than a real glass has, and the composition may really crystallise or unmix. VASP then calculated the cells in r²SCAN+rVV10 at one k-point, without spin. A cell counts as relaxed if no force is over 0.15 eV/Å. A learned potential proposes how the ions follow a strain or a field, and directions in which it slides are pinned. That can leave one cell's modulus a fifth too high. The moduli are Voigt's averages, an upper bound. Neighbours are counted within 1.32 times the cation's usual distance to its three nearest anions, and their means are over the cations. The mean bond length averages each kind of bond's median. The formation energy is from the elements' crystals and molecules, whose runs had their own cutoff and k-meshes, with no correction. The electrons' responses are plain r²SCAN's. The spectrum is of independent electrons on a finer mesh, with the empty bands raised by HSE06's shift. Tauc's line is fitted where α is 30,000 to 200,000 per cm, and no gap is given where it ends well below the cells' lowest transitions. The index is at 633 nm, from ε∞ in a finite field, with that spectrum's dispersion.", "check_against_measurements": {"summary": "Against measurements on dense films and bulk glasses of oxides and oxynitrides, this method's mean error, and its root-mean-square error in a change, were: density 1% low and 5% (45 cases); Young's modulus 18% low and 21% (29 cases); index 1% high and 3% (34 cases); dielectric constant κ 3% low and 37% (76 cases); Tauc gap 13% low and 23% (31 cases, and 1 with no value). Over amorphous materials of all sorts, they were 1% high and 2% for 50 bond lengths, and 1% high and 13% for 53 coordination numbers. No formation energy or thermal conductivity was compared.", "properties": {"density": {"bar": "met", "least_change_taken_as_resolved": "12%"}, "Young's modulus": {"bar": "missed, with an error in a change of 21% (23% among films), against a bar of 11% and 64% for predicting no change", "least_change_taken_as_resolved": "26%"}, "refractive index": {"bar": "missed, with an error in a change of 4.1% among films, against a bar of 3.5% and 19% for predicting no change", "least_change_taken_as_resolved": "7%"}, "dielectric constant κ": {"bar": "missed, with an error in a change of 37% (45% among films), against a bar of 15% and 90% for predicting no change", "least_change_taken_as_resolved": "57%"}, "Tauc gap": {"bar": "missed, with an error in a change of 23%, against a bar of 9% and 39% for predicting no change", "least_change_taken_as_resolved": "26%"}, "mean bond length": {"bar": "missed, with an error in a change of 2.7% among films, against a bar of 2% and 22% for predicting no change", "least_change_taken_as_resolved": "4%"}, "mean coordination number": {"bar": "missed, with an error in a change of 13% (15% among films), against a bar of 10% and 69% for predicting no change", "least_change_taken_as_resolved": "17%"}}}, "known_limit": "In the comparison with measurements, five of nine films with much La or Zr had a calculated κ of 1.6 to 1.8 times the measured one, though two of LaLuO₃ had a third too little. So a rise in κ that comes from adding either may not be real.", "atoms_in_the_cell": {"Hf": 12, "Mg": 7, "O": 63, "Zr": 16}, "density_g_per_cm3": 6.431, "youngs_modulus_gpa": 128.808, "mean_coordination": 5.914, "mean_bond_length_angstrom": 2.1, "formation_energy_ev_per_atom": -3.548, "bulk_modulus_gpa": 128.734, "shear_modulus_gpa": 48.306, "failures": [], "structure_from_the_learned_potential": {"cubic_cell_side_angstrom": 10.736, "positions_angstrom": {"Hf": [[6.648, 0.917, 4.449], [8.632, 6.511, 7.754], [3.46, 2.064, 2.755], [2.828, 7.236, 6.667], [0.606, 7.857, 10.103], [6.012, 7.788, 6.073], [0.284, 6.526, 4.881], [6.728, 3.84, 6.455], [5.62, 7.881, 9.305], [8.007, 0.658, 1.667], [10.085, 3.473, 5.335], [9.909, 8.152, 2.14]], "Mg": [[4.009, 5.386, 4.393], [9.952, 2.607, 0.664], [0.037, 4.26, 8.014], [10.131, 1.372, 8.279], [8.497, 8.667, 4.54], [1.183, 0.065, 0.16], [1.488, 1.526, 5.887]], "O": [[2.398, 0.992, 4.261], [7.006, 5.953, 6.592], [0.759, 3.766, 1.073], [5.811, 9.954, 5.788], [1.835, 6.63, 0.478], [9.874, 7.838, 8.69], [8.329, 9.222, 1.464], [3.228, 4.439, 0.714], [9.607, 2.888, 7.19], [4.656, 6.369, 10.325], [7.996, 2.019, 0.182], [2.177, 6.015, 5.174], [6.443, 4.385, 0.342], [5.728, 4.876, 3.303], [3.009, 9.569, 0.736], [3.198, 5.418, 7.573], [8.795, 10.708, 7.815], [8.134, 4.087, 4.914], [4.808, 3.898, 5.958], [6.016, 0.788, 9.311], [9.242, 6.947, 3.716], [6.823, 7.552, 4.149], [10.121, 9.5, 3.731], [9.785, 6.953, 0.508], [6.826, 6.68, 1.619], [7.452, 10.059, 3.661], [6.796, 3.54, 8.373], [4.701, 7.368, 7.628], [1.979, 7.262, 8.714], [6.891, 1.708, 6.278], [3.192, 1.368, 7.031], [3.074, 9.355, 6.434], [4.329, 7.287, 5.194], [0.922, 9.667, 9.185], [0.833, 7.992, 6.246], [7.626, 1.938, 3.128], [10.61, 1.672, 4.609], [2.85, 0.855, 9.845], [2.028, 9.407, 3.62], [1.923, 1.304, 1.709], [5.577, 8.745, 0.366], [4.318, 9.599, 8.968], [0.234, 4.674, 3.914], [9.345, 5.113, 9.16], [6.082, 0.049, 1.547], [1.644, 4.05, 9.12], [0.358, 1.767, 9.979], [10.05, 0.903, 1.761], [4.082, 3.289, 9.194], [0.93, 7.028, 2.872], [0.613, 9.095, 1.103], [8.664, 4.702, 1.887], [4.78, 1.043, 3.916], [3.56, 6.389, 2.517], [4.406, 2.002, 0.897], [6.83, 8.77, 7.877], [1.355, 3.394, 6.417], [2.986, 3.874, 3.315], [10.076, 5.503, 6.475], [7.322, 6.723, 9.39], [4.486, 9.019, 3.042], [8.844, 8.151, 6.335], [0.703, 0.241, 7.09]], "Zr": [[4.582, 10.603, 0.087], [2.921, 5.653, 9.613], [5.041, 5.399, 1.433], [3.255, 3.451, 7.275], [8.258, 5.599, 0.105], [3.704, 10.043, 4.636], [6.065, 2.751, 10.001], [10.32, 9.25, 7.307], [0.568, 0.332, 3.259], [6.811, 0.018, 7.636], [6.403, 8.724, 2.264], [2.639, 8.207, 2.131], [2.648, 10.491, 8.116], [7.672, 5.512, 3.389], [2.276, 2.714, 10.543], [1.636, 5.088, 2.228]]}}, "structure_relaxed_by_dft": {"cubic_cell_side_angstrom": 10.727, "positions_angstrom": {"Hf": [[6.634, 0.915, 4.477], [8.627, 6.523, 7.742], [3.459, 2.042, 2.756], [2.812, 7.227, 6.658], [0.603, 7.849, 10.091], [6.004, 7.77, 6.059], [0.271, 6.546, 4.884], [6.732, 3.835, 6.467], [5.62, 7.857, 9.281], [7.992, 0.673, 1.695], [10.084, 3.479, 5.339], [9.909, 8.143, 2.143]], "Mg": [[3.992, 5.395, 4.382], [9.946, 2.596, 0.675], [0.032, 4.261, 8.014], [10.09, 1.38, 8.278], [8.484, 8.667, 4.534], [1.204, 0.051, 0.14], [1.487, 1.529, 5.875]], "O": [[2.396, 0.98, 4.259], [7.002, 5.95, 6.578], [0.769, 3.741, 1.09], [5.806, 9.934, 5.785], [1.814, 6.605, 0.481], [9.864, 7.839, 8.688], [8.327, 9.217, 1.486], [3.234, 4.429, 0.717], [9.569, 2.899, 7.19], [4.637, 6.376, 10.324], [7.983, 2.035, 0.203], [2.169, 6.008, 5.162], [6.436, 4.392, 0.362], [5.713, 4.886, 3.313], [3.017, 9.497, 0.645], [3.181, 5.413, 7.564], [8.768, 10.683, 7.802], [8.126, 4.086, 4.92], [4.814, 3.898, 5.962], [6.039, 0.802, 9.334], [9.225, 6.941, 3.708], [6.816, 7.557, 4.15], [10.116, 9.485, 3.742], [9.77, 6.956, 0.507], [6.828, 6.672, 1.628], [7.445, 10.068, 3.653], [6.794, 3.586, 8.392], [4.686, 7.349, 7.611], [1.976, 7.257, 8.707], [6.863, 1.7, 6.315], [3.194, 1.365, 7.007], [3.062, 9.348, 6.427], [4.299, 7.328, 5.167], [0.928, 9.654, 9.159], [0.84, 7.987, 6.256], [7.593, 1.954, 3.154], [10.601, 1.679, 4.601], [2.851, 0.854, 9.83], [2.03, 9.398, 3.592], [1.932, 1.267, 1.698], [5.605, 8.741, 0.337], [4.395, 9.632, 8.897], [0.232, 4.684, 3.918], [9.354, 5.126, 9.151], [6.085, 0.049, 1.527], [1.641, 4.037, 9.114], [0.354, 1.751, 9.974], [10.032, 0.908, 1.776], [4.069, 3.287, 9.189], [0.926, 7.035, 2.875], [0.614, 9.094, 1.096], [8.667, 4.691, 1.886], [4.779, 1.02, 3.904], [3.537, 6.379, 2.519], [4.406, 1.989, 0.905], [6.858, 8.712, 7.843], [1.344, 3.392, 6.421], [2.991, 3.856, 3.311], [10.069, 5.503, 6.474], [7.305, 6.692, 9.369], [4.478, 9.01, 2.996], [8.869, 8.126, 6.316], [0.697, 0.266, 7.094]], "Zr": [[4.598, 10.596, 0.067], [2.912, 5.642, 9.609], [5.025, 5.387, 1.439], [3.255, 3.449, 7.272], [8.254, 5.594, 0.102], [3.705, 10.003, 4.62], [6.056, 2.763, 10.004], [10.312, 9.265, 7.311], [0.571, 0.334, 3.251], [6.769, 10.716, 7.646], [6.402, 8.712, 2.248], [2.635, 8.195, 2.101], [2.662, 10.488, 8.1], [7.67, 5.5, 3.389], [2.266, 2.709, 10.541], [1.625, 5.08, 2.247]]}}, "run_times": ["melt and quench on the learned potential PET-MAD-S 1.6 (with VASP's single points, to correct its pressure), 6 runs (98 to 101 atoms): 3,524 to 5,427 s each on 4 vCPUs (Intel Xeon).", "r²SCAN+rVV10 relaxation in VASP, 6 runs (98 to 101 atoms): 372 to 812 s each on 16 vCPUs (AMD EPYC, Intel Xeon).", "r²SCAN response to a field in VASP, 4 runs (99 to 101 atoms): 881 to 2,094 s each on 16 vCPUs (AMD EPYC, Intel Xeon).", "r²SCAN+rVV10 force constants in VASP, 4 runs (99 to 101 atoms): 530 to 881 s each on 16 vCPUs (AMD EPYC).", "r²SCAN+rVV10 elastic constants in VASP, 5 runs (98 to 101 atoms): 784 to 1,961 s each on 16 vCPUs (AMD EPYC, Intel Xeon).", "HSE06 levels in VASP, 4 runs (99 to 101 atoms): 182 to 380 s each on 16 vCPUs (AMD EPYC, Intel Xeon).", "r²SCAN optical spectrum in VASP, 4 runs (99 to 101 atoms): 463 to 851 s each on 16 vCPUs (AMD EPYC, Intel Xeon).", "r²SCAN+rVV10 elastic constants in VASP, with no result: 1,221 s on 16 vCPUs (AMD EPYC)."]}